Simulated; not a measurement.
{"formula": "La2IrZn16", "space_group": "R3m", "property": "Bader charges", "method": {"name": "r²SCAN, with Bader's analysis of the density", "program": "our DFT code", "known_error": "In our tests on over 100 crystals, our DFT code's and VASP's mean charges of an element differed by 0.01 e in the median, and by about 0.3 e at most, in perchlorates, where our DFT code's match a calculation with all the electrons."}, "notes": ["Sites are numbered by element in the order of the structure's list, and are given only where an element's atoms differ by 0.05 e or more.", "A Bader charge is not an oxidation state: in a salt it's usually smaller, and in an alloy it also counts how the atoms share the space.", "Our own script averages the atoms' charges, and gives any maximum of the density on a bond between two like atoms of a non-metal or metalloid to those atoms.", "Electrons between the atoms, as in an electride, count as an atom's unless the density has a maximum there.", "The values leave out spin–orbit coupling."], "values": {"mean_charges_e": {"La": 1.42, "Ir": -1.17, "Zn": -0.1}, "charges_of_unlike_sites_e": {"Zn1": 0.07, "Zn2": -0.03, "Zn3": -0.1, "Zn4": -0.21, "Zn5": -0.12}, "mean_basin_volumes_Å3": {"La": 22.2, "Ir": 21.1, "Zn": 15.2}}, "structure": {"cell": {"a": 9.005, "c": 13.174}, "sites": [["La", "3a", 0, 0, 0], ["La", "3a", 0, 0, 0.3263], ["Ir", "3a", 0, 0, 0.5583], ["Zn", "3a", 0, 0, 0.7577], ["Zn", "9b", 0.1638, 0.8362, 0.4911], ["Zn", "9b", 0.1668, 0.8332, 0.1481], ["Zn", "9b", 0.1692, 0.8308, 0.8392], ["Zn", "18c", 0, 0.2821, 0.6572]], "relaxed_in": "r²SCAN", "starting_structure": "a calculated one from the Alexandria database"}, "ground_state": {"method": "r²SCAN", "program": "our DFT code", "energy_above_hull_meV_per_atom": 10, "magnetic_order": "none"}, "run_times": {"this_property": ["Our DFT code, r²SCAN single point with Bader charges (19 atoms, 400 k-points): 38 s on 16 vCPUs (AMD EPYC)."]}}